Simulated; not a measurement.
{"formula": "CaSc2Pd9", "space_group": "P4/mmm", "property": "electric field gradients and quadrupole couplings", "method": {"name": "r²SCAN", "program": "our DFT code", "known_error": "In our tests on 74 crystals, 83 quadrupole couplings of various elements lay typically 10% from the measured ones, and within 25% four times in five, though small ones can be far off."}, "notes": ["The gradients are for atoms at rest. Vzz is the tensor's principal value of largest size. A coupling is the size of eQVzz/h, for the isotope's tabulated quadrupole moment Q (Stone, IAEA, INDC(NDS)-0833, 2021). A site's number counts its element's sites in the structure's order."], "caution": "Some of these results are doubtful; see the notes after them.", "structure": {"cell": {"a": 4.015, "c": 12.031}, "sites": [["Ca", "1a", 0, 0, 0], ["Sc", "2g", 0, 0, 0.3361], ["Pd", "1c", 0.5, 0.5, 0], ["Pd", "2e", 0, 0.5, 0.5], ["Pd", "2h", 0.5, 0.5, 0.3376], ["Pd", "4i", 0, 0.5, 0.1768]], "relaxed_in": "r²SCAN", "starting_structure": "a calculated one from the Alexandria database"}, "values": {"sites": {"Ca": {"Vzz_1e21_V_per_m2": 0.12, "asymmetry": 0.0, "isotope": "43Ca", "quadrupole_coupling_size_MHz": 0.117, "highest_NQR_line_MHz": 0.025}, "Sc": {"Vzz_1e21_V_per_m2": -0.09, "asymmetry": 0.0, "Vzz_axis": "along c", "isotope": "45Sc", "quadrupole_coupling_size_MHz": 0.471, "highest_NQR_line_MHz": 0.101}, "Pd1": {"Vzz_1e21_V_per_m2": -10.3, "asymmetry": 0.0, "isotope": "105Pd", "quadrupole_coupling_size_MHz": 165, "highest_NQR_line_MHz": 49.4}, "Pd2": {"Vzz_1e21_V_per_m2": -8.2, "asymmetry": 0.16, "isotope": "105Pd", "quadrupole_coupling_size_MHz": 131, "highest_NQR_line_MHz": 39.1}, "Pd3": {"Vzz_1e21_V_per_m2": -7.39, "asymmetry": 0.0, "isotope": "105Pd", "quadrupole_coupling_size_MHz": 118, "highest_NQR_line_MHz": 35.4}, "Pd4": {"Vzz_1e21_V_per_m2": -9.12, "asymmetry": 0.11, "isotope": "105Pd", "quadrupole_coupling_size_MHz": 146, "highest_NQR_line_MHz": 43.6}}}, "ground_state": {"method": "r²SCAN", "program": "our DFT code", "energy_above_hull_meV_per_atom": 17, "magnetic_order": "none"}, "notes_on_the_results": {"notes": ["At Sc, a coarser mesh of k-points changes the gradient by 10%.", "The gradient at Pd1, Pd2, Pd3 and Pd4 is what is left of large parts that cancel. In our repeats of gradients over 0.3 × 10²¹ V/m² that passed our other checks, our DFT code's and VASP's sizes differed by over a quarter at 3 of 36 sites of Pd and 12 of 55 of Pt.", "At Ca, Pd1, Pd2, Pd3 and Pd4, a coarser mesh of k-points may change the gradient by up to a quarter, or by 0.04 × 10²¹ V/m² where it is small."]}, "run_times": {"this_property": ["Our DFT code, r²SCAN single point with electric field gradients (12 atoms, 968 k-points): 14 s on 16 vCPUs (AMD EPYC).", "Our DFT code, r²SCAN single point with electric field gradients (12 atoms, 432 k-points): 26 s on 4 vCPUs (AMD EPYC).", "Together these used 5.5 vCPU-minutes."]}}